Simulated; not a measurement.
{"formula": "Ni5Ga3Si2", "space_group": "Cmcm", "property": "Bader charges", "method": {"name": "r²SCAN, with Bader's analysis of the density", "program": "our DFT code", "known_error": "In our tests on over 100 crystals, our DFT code's and VASP's mean charges of an element differed by 0.01 e in the median, and by about 0.3 e at most, in perchlorates, where our DFT code's match a calculation with all the electrons."}, "notes": ["Sites are numbered by element in the order of the structure's list, and are given only where an element's atoms differ by 0.05 e or more.", "A Bader charge is not an oxidation state: in a salt it's usually smaller, and in an alloy it also counts how the atoms share the space.", "Our own script averages the atoms' charges, and gives any maximum of the density on a bond between two like atoms of a non-metal or metalloid to those atoms.", "Electrons between the atoms, as in an electride, count as an atom's unless the density has a maximum there."], "values": {"mean_charges_e": {"Ni": -0.37, "Ga": 0.38, "Si": 0.36}, "charges_of_unlike_sites_e": {"Ni1": -0.27, "Ni2": -0.42, "Ni3": -0.36}, "mean_basin_volumes_Å3": {"Ni": 11.6, "Ga": 12.9, "Si": 12.8}}, "structure": {"cell": {"a": 3.778, "b": 11.843, "c": 10.961}, "sites": [["Ni", "4c", 0, 0.339, 0.25], ["Ni", "8f", 0, 0.159, 0.1357], ["Ni", "8f", 0, 0.4802, 0.636], ["Ga", "4a", 0, 0, 0], ["Ga", "8f", 0, 0.3311, 0.0218], ["Si", "4c", 0, 0.7099, 0.25], ["Si", "4c", 0, 0.9631, 0.25]], "relaxed_in": "r²SCAN", "starting_structure": "a calculated one from the Open Quantum Materials Database"}, "ground_state": {"method": "r²SCAN", "program": "our DFT code", "energy_above_hull_meV_per_atom": 29, "magnetic_order": "none"}, "run_times": {"this_property": ["Our DFT code, r²SCAN single point with Bader charges (20 atoms, 432 k-points): 62 s on 16 vCPUs (Intel Xeon)."]}}